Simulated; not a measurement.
{"material": "amorphous Sb₁₇Ge₅Se₇₈", "nominal_atomic_percent": {"Ge": 5.0, "Sb": 17.0, "Se": 78.0}, "how_its_cells_were_made": "A learned potential (a NEP) cooled 6 melts of about 100 atoms (starting temperature 1200 K) at 0.7 K/ps, under 0.3 GPa, and another, PET-MAD, annealed them. VASP, in r²SCAN+rVV10 without spin, then relaxed each glass's atoms and volume at 0 K. The melts were cooled under a load, which was chosen to bring six trial glasses near their measured densities. So fast a quench leaves more disorder than a real glass has, and the composition may really crystallise or unmix.", "cell": "Number 2 of 6. One cell's values scatter about the glass's.", "atoms_in_the_cell": {"Ge": 5, "Sb": 16, "Se": 76}, "structure": {"method": "A learned potential's quench, last relaxed in r²SCAN+rVV10 by our DFT code.", "cubic_cell_side_angstrom": 14.524, "positions_angstrom": {"Ge": [[7.95, 3.11, 1.27], [6.64, 5.56, 9.22], [6.13, 9.13, 14.46], [5.06, 10.9, 6.66], [8.47, 11.77, 14.32]], "Sb": [[5.16, 6.34, 12.17], [10.96, 0.49, 11.48], [9.03, 13.31, 8.87], [7.48, 8.9, 7.67], [0.55, 12.07, 14.51], [3.15, 7.57, 0.86], [0.24, 8.5, 12.66], [13.77, 4.2, 12.22], [13.13, 7.86, 6.12], [8.0, 3.7, 12.44], [2.12, 13.88, 2.78], [4.89, 11.7, 12.39], [13.87, 1.15, 0.04], [11.07, 9.37, 13.21], [11.5, 4.19, 1.26], [2.55, 2.63, 0.96]], "Se": [[3.54, 10.56, 3.44], [9.68, 10.95, 4.59], [4.04, 10.15, 0.45], [2.57, 6.47, 13.09], [4.83, 1.42, 1.52], [8.1, 9.78, 1.05], [5.28, 9.86, 8.77], [5.86, 6.91, 0.6], [12.2, 1.34, 4.49], [14.41, 12.58, 2.44], [2.89, 11.03, 5.67], [6.0, 3.08, 2.67], [11.14, 2.61, 9.93], [5.91, 13.11, 6.78], [9.21, 13.24, 4.72], [8.93, 5.05, 0.12], [8.43, 14.49, 11.07], [0.57, 4.97, 10.12], [7.87, 1.66, 6.17], [9.72, 0.88, 7.43], [10.61, 7.73, 3.76], [3.24, 4.84, 2.25], [1.89, 0.1, 7.35], [13.1, 3.52, 4.79], [2.2, 9.14, 11.02], [6.47, 12.99, 14.02], [14.12, 4.41, 0.23], [9.81, 11.5, 12.39], [7.96, 6.37, 10.99], [11.69, 10.12, 1.11], [12.84, 10.42, 6.45], [5.1, 13.78, 4.62], [9.85, 13.2, 1.09], [6.34, 9.56, 12.09], [10.59, 5.12, 7.41], [2.99, 1.04, 11.65], [0.52, 8.72, 0.61], [1.27, 1.81, 3.06], [1.05, 3.01, 8.99], [12.97, 0.02, 6.22], [11.23, 4.2, 11.64], [2.47, 13.95, 0.13], [8.53, 6.7, 3.18], [8.51, 4.71, 4.38], [2.06, 7.68, 7.81], [11.35, 1.79, 0.44], [5.5, 13.06, 10.17], [4.36, 5.86, 9.68], [1.06, 5.48, 2.99], [5.26, 0.54, 11.43], [2.08, 7.76, 5.52], [1.25, 10.7, 9.62], [6.56, 9.6, 5.35], [7.94, 1.51, 14.15], [12.67, 4.18, 7.03], [7.0, 6.43, 7.06], [14.24, 7.83, 8.43], [11.57, 13.42, 9.51], [0.57, 14.07, 9.24], [13.02, 13.38, 13.61], [0.55, 13.51, 5.73], [12.03, 7.91, 1.89], [5.46, 12.11, 3.09], [5.49, 3.85, 12.96], [9.55, 2.96, 3.09], [10.87, 7.51, 7.37], [3.19, 2.32, 9.61], [13.13, 10.4, 11.97], [14.18, 1.64, 12.0], [13.05, 6.82, 11.92], [6.25, 1.97, 7.86], [8.19, 13.79, 2.66], [7.51, 3.34, 9.28], [1.38, 5.45, 5.27], [12.03, 11.02, 4.34], [1.84, 12.78, 10.68]]}}, "density": {"method": "The volume that VASP's r²SCAN+rVV10 gave after the learned potential's quench.", "known_error": "It was about 4% under the measured density in 32 chalcogenide glasses and films.", "g_per_cm3": 4.51}, "thermal_conductivity": {"method": "Calculated by the harmonic theory of Allen and Feldman, in r²SCAN+rVV10 without spin, by our plane-wave PAW DFT code. That relaxed the cell's atoms again at its volume, to 0.003 eV/Å, and found its force constants by perturbation theory, at 300 eV and Γ. They were interpolated to 4×4×4 wavevectors, with the long-ranged forces of the Born charges. A mode's diffusivity sums its couplings to the others by the heat flux, and we gave that sum's delta function a Gaussian's standard deviation of 0.35 meV, which is four spacings of the lower half of the modes. The modes have Bose–Einstein statistics, and the structure is frozen at every temperature. Anharmonicity, the long free paths of sound waves, any electrons' heat and a film's interfaces are left out.", "known_error": "It usually reads low, and it failed its check on changes. For about 35 chalcogenide glasses and films at room temperature, it gave a median of about 0.75 of the measured value, and 0.6 to 1.15 for eight in ten. Most bulk selenides read about 0.7, as did Ge₂Sb₂Te₅, the best-measured film, while one laboratory's films and two Te-rich glasses mostly read high. It followed the changes among bulk Ge–Ga–Se glasses, but among like tellurides it did worse than assuming none. Other temperatures are unchecked, and many such glasses soften or crystallise below 600 K.", "cautions": ["Some of these results are doubtful; see the notes after them."], "at_300_k_w_per_m_k": 0.134, "along_x_y_and_z_at_300_k_w_per_m_k": [0.141, 0.148, 0.111], "by_temperature_w_per_m_k": {"100 K": 0.124, "150 K": 0.129, "200 K": 0.132, "250 K": 0.133, "300 K": 0.134, "400 K": 0.134, "500 K": 0.134, "600 K": 0.135}, "notes_on_the_results": {"cautions": ["In this cell, some interpolated modes away from Γ are imaginary, and are left out."]}}, "run_times": ["r²SCAN+rVV10 relaxation, perturbation theory with a field and Allen–Feldman sums in our DFT code (97 atoms): 1,502 s on 16 vCPUs (AMD EPYC)."]}